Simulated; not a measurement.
{"formula": "RbPtPaS3", "space_group": "Cmcm", "property": "spin–orbit splittings at the band edges", "method": {"name": "r²SCAN with spin–orbit coupling", "program": "dft", "known_error": "In our tests on 11 semiconductors with no atom heavier than tellurium, r²SCAN's split-off energies were typically 5% under the measured ones (in Carrier and Wei, arXiv:cond-mat/0403409), while its gaps are usually too narrow, and its spin splittings have had only one test against measurement (Sakano et al., arXiv:1205.3005)."}, "notes": ["The bands, and so the gap, were made self-consistent with spin–orbit coupling, with no atom moved.", "The crystal has an inversion, which with time reversal keeps every level twofold, so no band's spins are split.", "Coordinates of k are in the reciprocal axes of the conventional cell.", "The remaining notes are on the crystal's structure and ground state.", "Few compounds of Pa have been made, so a missing competing phase is likelier than usual.", "The ground state's two gaps alone don't show whether spin–orbit coupling has inverted the bands.", "With spin–orbit coupling a gap in r²SCAN+rVV10 is usually too narrow, unless the bands are inverted, so it needn't be nearer the real one than the gap without."], "caution": "Some of these results are doubtful; see the notes after them.", "values": {"r²SCAN_gap_without_the_coupling_eV": 0.61, "r²SCAN_gap_with_the_coupling_eV": 0.45, "valence_top_at": "near k = (0.03, 1, 0)", "conduction_bottom_at": "near k = (0.5, 0.33, 0.17)", "valence_spin_splitting_meV": 0, "valence_spin_splitting_coefficient_α_eV_Å": 0, "conduction_spin_splitting_meV": 0, "conduction_spin_splitting_coefficient_α_eV_Å": 0}, "structure": {"cell": {"a": 3.969, "b": 14.463, "c": 10.084}, "sites": [["Rb", "4c", 0, 0.2545, 0.25], ["Pt", "4c", 0, 0.5325, 0.25], ["Pa", "4a", 0, 0, 0], ["S", "4c", 0, 0.9359, 0.25], ["S", "8f", 0, 0.3762, 0.5501]], "relaxed_in": "r²SCAN+rVV10", "starting_structure": "a calculated one from the Alexandria database"}, "ground_state": {"method": "r²SCAN+rVV10", "program": "dft", "energy_above_hull_meV_per_atom": 10, "magnetic_order": "none"}, "notes_on_the_results": {"notes": ["In so narrow a gap the coupling may have inverted the bands, which this calculation doesn't check.", "Without the coupling, neither edge is a threefold level that lies clear of the other bands, so no split-off energy is given.", "The remaining notes are on the crystal's structure and ground state.", "At its size, the gap in r²SCAN+rVV10 is typically 20 to 40% too narrow, by our tests, and can be under half the real one."]}, "run_times": {"this_property": ["r²SCAN single point, 2 runs (12 atoms): 12 s (48 k-points) and 20 s (144 k-points) on 4 vCPUs (AMD EPYC).", "r²SCAN single point with band energies (12 atoms, 96 k-points, bands at 99 k-points): 14 s on 16 vCPUs (AMD EPYC).", "r²SCAN single point with band energies (12 atoms, 96 k-points, bands at 18 k-points): 12 s on 4 vCPUs (AMD EPYC).", "r²SCAN+SOC single point with band energies (12 atoms, 81 k-points, with a search for the band edges over many further k-points): 21 s on 16 vCPUs (AMD EPYC).", "Together these used 12 vCPU-minutes."]}}